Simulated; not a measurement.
{"material": "amorphous Zr₈₄Hf₁₀La₆ oxynitride with 8% N", "nominal_atomic_percent": {"Hf": 3.46, "La": 2.07, "N": 5.24, "O": 60.21, "Zr": 29.02}, "how_its_cells_were_made": "The learned potential PET-MAD-S 1.6 cooled 6 melts of about 100 atoms (starting temperature 3500 to 4200 K) at 81 to 760 K/ps, with its pressure corrected to DFT's, to 45% of their starting temperature, and then to 300 K in a few ps. VASP, in r²SCAN+rVV10 without spin, then relaxed each glass's atoms and volume at 0 K. Springs kept the hot anions from pairing. So fast a quench leaves more disorder than a real glass has, and the composition may really crystallise or unmix.", "cell": "Number 2 of 6. One cell's values scatter about the glass's.", "atoms_in_the_cell": {"Hf": 4, "La": 1, "N": 5, "O": 60, "Zr": 29}, "structure": {"method": "A learned potential's quench, last relaxed in r²SCAN+rVV10 by our DFT code.", "cubic_cell_side_angstrom": 10.794, "positions_angstrom": {"Hf": [[4.61, 7.48, 5.27], [9.44, 0.39, 6.37], [2.2, 9.63, 5.96], [7.6, 10.45, 9.58]], "La": [[7.1, 2.73, 1.28]], "N": [[2.56, 0.67, 5.1], [7.92, 10.08, 5.72], [6.55, 9.07, 0.09], [0.8, 7.28, 3.56], [0.25, 10.02, 5.36]], "O": [[0.93, 9.68, 0.03], [3.38, 9.98, 1.78], [2.4, 1.44, 2.6], [0.7, 9.78, 2.63], [5.65, 0.3, 4.91], [9.74, 9.69, 7.68], [0.67, 2.58, 4.67], [5.56, 4.02, 2.7], [1.37, 4.61, 6.42], [4.18, 8.66, 9.3], [2.28, 7.48, 5.99], [4.41, 3.46, 9.3], [1.69, 9.36, 7.92], [1.28, 6.96, 1.12], [3.41, 9.11, 4.19], [9.18, 7.51, 8.81], [2.68, 4.21, 3.97], [6.16, 7.5, 3.42], [9.23, 7.32, 5.59], [6.61, 7.57, 6.02], [7.75, 0.93, 7.9], [4.29, 9.09, 6.6], [4.26, 3.71, 6.42], [8.71, 6.71, 2.96], [1.86, 2.25, 7.57], [9.46, 10.35, 10.1], [4.86, 1.55, 1.82], [9.39, 3.4, 2.16], [3.74, 4.79, 1.15], [1.37, 7.14, 9.26], [3.61, 0.35, 10.26], [9.59, 2.51, 6.69], [4.3, 2.38, 4.23], [7.27, 2.26, 3.91], [8.19, 0.63, 1.69], [4.66, 1.0, 7.66], [6.51, 6.24, 8.92], [3.44, 6.67, 3.63], [10.66, 4.95, 3.99], [5.57, 5.55, 4.7], [0.11, 1.24, 1.41], [4.29, 6.38, 6.94], [8.71, 9.4, 3.08], [1.92, 2.2, 10.6], [7.47, 3.86, 9.9], [6.01, 10.04, 2.58], [9.94, 2.56, 9.42], [9.26, 8.22, 0.88], [1.1, 4.4, 9.56], [6.77, 9.25, 8.19], [1.19, 4.39, 1.46], [6.67, 3.75, 7.04], [9.27, 4.78, 8.1], [9.49, 1.06, 4.28], [6.56, 6.42, 0.99], [6.42, 1.02, 10.4], [3.82, 6.05, 9.4], [7.96, 4.47, 4.85], [4.01, 7.38, 1.13], [9.71, 5.23, 0.32]], "Zr": [[5.04, 5.98, 2.4], [4.09, 0.3, 3.59], [0.04, 3.1, 0.38], [3.0, 7.62, 8.12], [3.53, 3.2, 2.38], [9.81, 10.2, 1.31], [7.43, 8.2, 1.81], [2.62, 2.77, 5.59], [5.8, 10.47, 6.81], [10.19, 8.54, 4.22], [0.09, 8.8, 9.2], [0.79, 0.76, 3.88], [2.43, 8.16, 2.41], [9.46, 3.23, 4.16], [1.66, 5.8, 4.78], [5.18, 10.57, 0.69], [1.98, 0.41, 0.76], [5.9, 3.56, 4.96], [7.47, 0.21, 3.78], [2.21, 5.63, 10.72], [3.38, 1.88, 8.94], [8.24, 8.32, 7.1], [0.31, 3.67, 7.88], [5.36, 7.39, 10.22], [7.59, 6.39, 4.62], [8.11, 2.93, 8.22], [10.5, 5.89, 2.14], [8.46, 5.74, 9.66], [5.1, 4.81, 8.01]]}}, "density": {"method": "The volume that VASP's r²SCAN+rVV10 gave after the learned potential's quench.", "known_error": "It was 4% from the measured density (root mean square) in 45 oxide glasses and dense films.", "g_per_cm3": 5.98}, "thermal_conductivity": {"method": "Calculated by the harmonic theory of Allen and Feldman, in r²SCAN+rVV10 without spin, by our plane-wave PAW DFT code. That relaxed the cell's atoms again at its volume, to 0.003 eV/Å, and found its force constants by perturbation theory, at 500 eV and Γ. They were interpolated to 4×4×4 wavevectors, with the long-ranged forces of the Born charges. A mode's diffusivity sums its couplings to the others by the heat flux, and we gave that sum's delta function a Gaussian's standard deviation of 1.2 meV, which is four spacings of the lower half of the modes. The modes have Bose–Einstein statistics, and the structure is frozen at every temperature. Anharmonicity, the long free paths of sound waves, any electrons' heat and a film's interfaces are left out.", "known_error": "It usually reads low, and it failed its check on films. For about 55 bulk oxide glasses at room temperature, it gave a median 0.8 of the measured value, and 0.65 to 1.1 for eight in ten. About a quarter of those were measured as diffusivities, which we multiplied by our own heat capacities. For 19 oxide and nitride films the median was 0.8 too, but that range was 0.5 to 1.6, and it predicted the changes between one laboratory's films no better than assuming none. In–Zn and In–Ga–Zn oxides read 0.45 to 0.75, and no oxide of Hf or Zr could be checked. Other temperatures are nearly unchecked, and the cold values can be much lower still, as Si₃N₄'s was at 100 K.", "at_300_k_w_per_m_k": 0.955, "along_x_y_and_z_at_300_k_w_per_m_k": [0.974, 0.96, 0.93], "by_temperature_w_per_m_k": {"100 K": 0.447, "150 K": 0.643, "200 K": 0.785, "250 K": 0.885, "300 K": 0.955, "400 K": 1.04, "500 K": 1.09, "600 K": 1.12}}, "dielectric_response": {"method": "Perturbation theory in r²SCAN+rVV10 by our DFT code, on a shifted 2×2×2 mesh, with the ions' part from the harmonic modes at Γ. One soft mode can dominate that part in a cell.", "known_error": "These weren't themselves checked against measurements. In 356 oxide cells both constants were a median 2% above those of a method in VASP, whose static constant erred by about 25% against measured oxides. That one was 1.6 to 1.8 times too high for five of nine films with much La or Zr, and only 0.4 to 0.6 of the four highest measured constants, those of Nb₂O₅, SrTa₂O₆, LaLuO₃ and a bismuth borate.", "electronic_dielectric_constant": 4.87, "static_dielectric_constant": 23.0, "mean_born_charges_e": {"Hf": 4.8, "La": 4.38, "N": -3.21, "O": -2.59, "Zr": 5.11}}, "notes_on_the_results": {"remarks": ["3 of the 6 melts showed Bragg peaks at first, and ended amorphous only when cooled again, faster."]}, "run_times": ["r²SCAN+rVV10 relaxation, perturbation theory with a field and Allen–Feldman sums in our DFT code (99 atoms): 622 s on 16 vCPUs (AMD EPYC)."]}